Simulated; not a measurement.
{"formula": "Co2(SeO3)Cl2", "space_group": "P2_1/m", "property": "effective masses", "method": {"name": "r²SCAN+U+rVV10 without spin–orbit coupling or phonons, as the bare bands' conductivity masses, averaged over each edge's carriers at 300 K", "program": "The DFT code and BoltzTraP2 26.3.1"}, "notes": ["The layers lie in the ab plane.", "A carrier's mass is the harmonic mean over directions.", "The distance to the next band is the least at one k-point, among the states within 0.1 eV of the edge.", "The moments are held in their order, which a real crystal may have lost at 300 K. Another order, even of nearly the same energy, can halve or double a heavy mass.", "Values are capped at 50 mₑ. A heavier mass is only rough, and the interpolation's noise can make it far too light.", "These masses can depend strongly on the U, and with the same U two codes differed by a quarter in one of our tests. Real carriers in such a crystal may hop as small polarons, which are left out.", "The remaining notes are on the crystal's structure and ground state.", "In our tests on oxides, the gap in r²SCAN with a U missed measured ones by 0.5 eV on average, and was about as often too wide as too narrow.", "r²SCAN+U+rVV10 can choose the wrong magnetic order, or give one to a crystal that really has none."], "caution": "Some of these results are doubtful; see the notes after them.", "values": {"electron_mass_mₑ": 19, "electron_masses_by_direction_mₑ": {"along b": 7.8, "at 18° from the normal to the ab plane": 49, "at 18° from a": "over 50"}, "electron_mass_within_layers_mₑ": 15, "electron_density_of_states_mass_mₑ": 17, "effective_density_of_conduction_states_at_300_K_per_cm3": 1.8e+21, "distance_to_the_next_conduction_band_of_its_spin_eV": 0.0, "hole_mass_mₑ": 14, "hole_masses_by_direction_mₑ": {"at 22° from [101]": 9.1, "along b": 13, "at 6° from [10−1]": 44}, "hole_mass_within_layers_mₑ": 14, "hole_density_of_states_mass_mₑ": 19, "effective_density_of_valence_states_at_300_K_per_cm3": 2e+21, "distance_to_the_next_valence_band_of_its_spin_eV": 0.0}, "structure": {"cell": {"a": 4.98, "b": 6.501, "c": 8.134, "beta": 105.59}, "sites": [["Co", "2a", 0, 0, 0], ["Co", "2e", 0.251, 0.25, 0.768], ["Se", "2e", 0.5877, 0.25, 0.2307], ["Cl", "2e", 0.1684, 0.25, 0.4822], ["Cl", "2e", 0.759, 0.25, 0.7849], ["O", "2e", 0.2645, 0.25, 0.0715], ["O", "4f", 0.2599, 0.5476, 0.8436]], "relaxed_in": "r²SCAN+U+rVV10 (U = 2.3 eV on Co)", "starting_structure": "a calculated one from the Open Quantum Materials Database"}, "ground_state": {"method": "r²SCAN+U+rVV10", "program": "dft", "energy_above_hull_meV_per_atom": 31, "magnetic_order": "antiferromagnetic"}, "notes_on_the_results": {"notes": ["Electrons: 7.75 mₑ along b, 49.4 at 18° from the normal to the ab plane and 150 at 18° from a, with a harmonic mean of 19.2. Within the layers the mass runs from 7.75 mₑ along b to 130 along a, with a harmonic mean of 14.6, or 13.4 with the heavier counted as 50. Their density-of-states mass, with all bands and valleys, is 17.1 mₑ. Two bands of one spin meet at the edge, to within 5 meV.", "Two bands of one spin meet at the valence top, to within 5 meV.", "The magnetic cell is twice as large as the crystal's primitive cell. That folds the bands, so the next band can be the same one, brought from another wavevector."], "on_the_method": {"known_error": "We have no test on magnets or on bands as narrow as its electrons' and holes', whose masses depend strongly on the functional and the U, and whose real carriers often hop as small polarons."}}, "run_times": {"this_property": ["r²SCAN+U+rVV10 single point with band energies, 8 runs (32 atoms, 84 k-points, spin-polarised): from 73 s (bands at 1 k-point) to 10 min (bands at 267 k-points) on 16 vCPUs (Intel Xeon), summing to 42 min.", "BoltzTraP2, band interpolation and Boltzmann transport (32 atoms, 28 bands, 331 irreducible k-points): 7 s on 4 vCPUs (AMD EPYC).", "Together these used 11 vCPU-hours."]}}